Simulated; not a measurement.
{"series": "Co on Mg's site in MgO, at each charge, as a scatterer of heat", "what_changes": "the charge", "about": "These values are gathered from the members' own records, and the series may have further members that aren't given here. A pair of members is compared in the methods that have both. The methods disagree on it if two put it in opposite orders, each by more than any stated margin, and it's otherwise too close to tell if one is within that margin. Signs are counted likewise. A percentage is null where the mean size is within the margin. Agreement between methods doesn't show that they're right.", "quantities": [{"quantity": "the thermal resistivity that 1e20 defects per cm³ add at 300 K, in m K/kW", "methods_and_checks": ["Each value is from VASP's force constants in that method, our T-matrix for one defect, and phono3py's Boltzmann equation, with our own sum over the three lowest branches. HSE06 and PBEsol take part of their force constants from r²SCAN, so the three aren't independent. Scattering by free carriers is left out, and for dopants that give them the measured added resistivity is typically four times r²SCAN's. For other impurities r²SCAN's is typically off by a factor of 1.6, either way. Both missed our pass mark of 1.5. Defects nearly always lower the conductivity, so the tally of signs says little here."], "members": [{"member": "a charge of +1", "r²SCAN": 2.95, "HSE06": 3.03, "PBEsol": 3.5}, {"member": "a charge of 0", "r²SCAN": 3.7}]}, {"quantity": "the fall in the conductivity, as a mean over directions, at 300 K with 1e20 defects per cm³, in per cent", "methods_and_checks": ["Each value is from VASP's force constants in that method, our T-matrix for one defect, and phono3py's Boltzmann equation, with our own sum over the three lowest branches. HSE06 and PBEsol take part of their force constants from r²SCAN, so the three aren't independent. Scattering by free carriers is left out, and for dopants that give them the measured added resistivity is typically four times r²SCAN's. For other impurities r²SCAN's is typically off by a factor of 1.6, either way. Both missed our pass mark of 1.5. Defects nearly always lower the conductivity, so the tally of signs says little here."], "members": [{"member": "a charge of +1", "r²SCAN": 12.9, "HSE06": 13.4, "PBEsol": 15.0}, {"member": "a charge of 0", "r²SCAN": 15.7}]}, {"quantity": "the guest's mean stiffness against being moved alone, as a change in per cent from that of the atom that it replaces", "methods_and_checks": ["Each value is from VASP's force constants in that method, our T-matrix for one defect, and phono3py's Boltzmann equation, with our own sum over the three lowest branches. HSE06 and PBEsol take part of their force constants from r²SCAN, so the three aren't independent. Scattering by free carriers is left out, and for dopants that give them the measured added resistivity is typically four times r²SCAN's. For other impurities r²SCAN's is typically off by a factor of 1.6, either way. Both missed our pass mark of 1.5."], "members": [{"member": "a charge of +1", "r²SCAN": 105.0, "HSE06": 110.0, "PBEsol": 103.0}, {"member": "a charge of 0", "r²SCAN": -5.0}]}]}